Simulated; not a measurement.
{"formula": "Sr2Pd3AgZn4", "space_group": "P-4m2", "property": "Bader charges", "method": {"name": "r²SCAN, with Bader's analysis of the density", "program": "our DFT code", "known_error": "In our tests on over 100 crystals, our DFT code's and VASP's mean charges of an element differed by 0.01 e in the median, and by about 0.3 e at most, in perchlorates, where our DFT code's match a calculation with all the electrons."}, "notes": ["Sites are numbered by element in the order of the structure's list, and are given only where an element's atoms differ by 0.05 e or more.", "A Bader charge is not an oxidation state: in a salt it's usually smaller, and in an alloy it also counts how the atoms share the space.", "Our own script averages the atoms' charges, and gives any maximum of the density on a bond between two like atoms of a non-metal or metalloid to those atoms.", "Electrons between the atoms, as in an electride, count as an atom's unless the density has a maximum there."], "structure": {"cell": {"a": 4.428, "c": 10.264}, "sites": [["Sr", "2g", 0, 0.5, 0.2518], ["Pd", "1a", 0, 0, 0], ["Pd", "2g", 0, 0.5, 0.6225], ["Ag", "1b", 0.5, 0.5, 0], ["Zn", "1c", 0.5, 0.5, 0.5], ["Zn", "1d", 0, 0, 0.5], ["Zn", "2g", 0, 0.5, 0.8685]], "relaxed_in": "r²SCAN", "starting_structure": "a calculated one from the Alexandria database"}, "values": {"mean_charges_e": {"Sr": 1.42, "Pd": -0.92, "Ag": -0.44, "Zn": 0.09}, "charges_of_unlike_sites_e": {"Pd1": -0.76, "Pd2": -0.99, "Zn1": 0.14, "Zn2": 0.14, "Zn3": 0.04}, "mean_basin_volumes_Å3": {"Sr": 19.0, "Pd": 24.6, "Ag": 22.3, "Zn": 16.8}}, "ground_state": {"method": "r²SCAN", "program": "our DFT code", "energy_above_hull_meV_per_atom": 36, "magnetic_order": "none"}, "run_times": {"this_property": ["Our DFT code, r²SCAN single point with Bader charges (10 atoms, 432 k-points): 56 s on 4 vCPUs (AMD EPYC)."]}}